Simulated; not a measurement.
{"formula": "Cr2.25Nb0.75B4", "space_group": "Immm", "property": "random alloy", "of": {"alloy": "(Cr1-xNbx)3B4", "x": 0.25}, "method": {"name": "r²SCAN on a special quasirandom cell of 56 atoms, at 0 K and without the entropy of mixing", "program": "The DFT code, and icet 4.0 for the arrangement", "known_error": "We have no test on such alloys, and in our tests on eight alloys of two metals, the mixing energy missed the measured or fitted one by 17 meV per atom on average, and by 48 in Cu–Au."}, "notes": ["In our tests on metals, r²SCAN made strong magnets' moments 14% too large on average, and gave moments to many that have no magnetic order, which can also shift a mixing energy.", "The distances are means over each shared site's 7 or 12 nearest atoms.", "Nb is spread evenly over 2 kinds of site, though real atoms may prefer one.", "The formation energy is relative to antiferromagnetic bcc Cr, bcc Nb and α-rhombohedral B.", "r²SCAN puts the magnetic metals Cr, Fe and Co too low in energy beside many of their compounds, so one that has been made can seem unstable, most of all where that element is among its competing phases. In our tests, the formation energies of CoSb, Co₂P, Zr₂Co, HfCo₂, FeGe, FeSi and Cr₃Si lay about 0.1 to 0.2 eV per atom above measured ones, but those of Pt's alloys with Cr or Fe (CrPt₃, FePt, FePt₃ and Fe₃Pt) lay about as far below."], "values": {"mixing_energy_meV_per_atom": 58.2, "interaction_parameter_eV_per_shared_site": 0.724, "formation_energy_eV_per_atom": -0.437, "net_spin_moment_μB_per_atom": null, "mean_sizes_of_spin_moments_in_atomic_spheres_μB": {"Cr": 1.46}, "density_g_per_cm3": 6.18, "volume_Å3_per_atom": 8.83, "volume_above_vegards_law_percent": 1.1, "mean_nearest_neighbour_distances_Å": {"Cr–B": 2.29, "Nb–B": 2.35}}, "structure": {"cell": {"a": 2.979, "b": 3.132, "c": 13.239}, "sites": [[{"Cr": 0.75, "Nb": 0.25}, "2a", 0, 0, 0], [{"Cr": 0.75, "Nb": 0.25}, "4j", 0.5, 0, 0.1854], ["B", "4i", 0, 0, 0.4344], ["B", "4j", 0.5, 0, 0.3624]], "relaxed_in": "r²SCAN", "starting_structure": "one between the relaxed Cr3B4 and Nb3B4, both begun in the structure of Cr3B4, which is a measured one from the Crystallography Open Database"}, "ground_state": {"method": "r²SCAN", "program": "dft", "energy_above_hull_meV_per_atom": 94}, "notes_on_the_results": {"notes": ["Among measured and predicted phases the hull is of CrB (I4_1/amd), Nb5B12 (R-3m) and Nb2B3 (Cmcm), and lies 36 meV per atom below the end members in this structure, from which the mixing energy is taken.", "The mixing energy takes the end members on the cell's own k-points, and would be 58.2 meV per atom with them on their usual meshes. In our tests on small cells of metals, the k-points left errors of up to 4 meV per atom in the mixing energy.", "The cell's spins were started in the antiferromagnetic order that was found for Cr3B4. No other start was tried, so a lower state may exist, and a real alloy's spins may be disordered. The mixing energy is taken from each end member's own lowest state, which for Nb3B4 has no moments.", "The cell's net moment of 0.03 μB per atom doesn't count as a value, since it depends on how this one arrangement shares the atoms between the two directions of spin.", "The structure is the supercell's average, in Cr3B4's symmetry, and the atoms lie up to 0.10 Å from its sites. A learned potential took the relaxation's first steps, and DFT finished it."]}, "run_times": {"this_property": ["r²SCAN single point, 10 runs (7 atoms): from 6 s (800 k-points, light settings) to 17 s (675 k-points, spin-polarised, light settings) on 4 vCPUs (AMD EPYC), summing to 97 s.", "r²SCAN single point, 17 runs (spin-polarised): from 6 s (7 atoms, 1,600 k-points) to 12 s (14 atoms, 756 k-points) on 16 vCPUs (AMD EPYC), summing to 2.4 min.", "r²SCAN relaxation, 6 runs (spin-polarised): from 8 s (7 atoms, 675 k-points, 6 steps) to 29 s (14 atoms, 288 k-points, 9 steps) on 16 vCPUs (AMD EPYC), summing to 98 s.", "r²SCAN single point, 2 runs (7 atoms, 800 k-points, spin-polarised, light settings): 33 to 56 s each on 4 vCPUs (AMD EPYC).", "r²SCAN single point, 3 runs (14 atoms, 400 k-points, spin-polarised, light settings): 20 to 82 s each on 16 vCPUs (AMD EPYC), summing to 2.7 min.", "r²SCAN relaxation (7 atoms, 576 k-points, spin-polarised, 11 steps): 2.5 min on 16 vCPUs (AMD EPYC).", "r²SCAN single point with band energies (14 atoms, 756 k-points, bands at 477 k-points, spin-polarised): 20 s on 16 vCPUs (AMD EPYC).", "The learned potential PET-MAD, first guess at the structure, which DFT may not use (7 atoms): 14 s on 4 vCPUs (AMD EPYC).", "r²SCAN single point, 6 runs (7 atoms): from 8 s (144 k-points, spin-polarised) to 48 s (1,440 k-points) on 4 vCPUs (Intel Xeon), summing to 1.9 min.", "r²SCAN single point, 2 runs (spin-polarised): 21 s (14 atoms, 720 k-points) and 5.6 min (56 atoms, 180 k-points) on 16 vCPUs (AMD EPYC).", "r²SCAN relaxation (7 atoms, 512 k-points, 5 steps): 14 s on 4 vCPUs (Intel Xeon).", "r²SCAN relaxation, 2 runs: 6 s (7 atoms, 1,296 k-points, 5 steps) and 4.9 min (56 atoms, 100 k-points, spin-polarised, 6 steps) on 16 vCPUs (AMD EPYC).", "r²SCAN single point with band energies (7 atoms, 640 k-points, bands at 512 k-points): 6 s on 16 vCPUs (AMD EPYC).", "The learned potential PET-OMat, relaxations of the shaken end members, with the choice of their supercell (56 atoms): 27 s on 4 vCPUs (AMD EPYC).", "icet and the learned potential PET-OMat, search for a special quasirandom structure, and its relaxation to start DFT from (56 atoms): 44 s on 4 vCPUs (AMD EPYC).", "Together these used 6.0 vCPU-hours.", "Its runs, timed or not, include those on its pure end members."]}}